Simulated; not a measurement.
{"formula": "MoSi2", "space_group": "P6_222", "property": "band gap", "method": {"name": "HSE06, without phonons or spin–orbit coupling, but for the values that name the coupling", "program": "dft"}, "notes": ["The remaining notes are on the crystal's structure and ground state.", "A real form can lie above another if it is made at high pressure or temperature. DFT can also misrank two forms, as r²SCAN puts rutile above anatase, and hcp Co above bcc."], "values": {"band_gap_eV": 0.54, "gap_type": "indirect", "valence_top_at": "L", "conduction_bottom_at": "M", "least_direct_gap_eV": 1.11, "least_direct_gap_at": "L", "band_gap_with_spin_orbit_eV": 0.53}, "structure": {"cell": {"a": 4.584, "c": 6.577}, "sites": [["Mo", "3c", 0.5, 0, 0], ["Si", "6i", 0.1639, 0.3278, 0]], "relaxed_in": "r²SCAN", "starting_structure": "a calculated one from the Materials Project"}, "ground_state": {"method": "r²SCAN", "program": "dft", "energy_above_hull_meV_per_atom": 30, "band_gap_eV": 0.16, "magnetic_order": "none"}, "notes_on_the_results": {"notes": ["The gap with spin–orbit coupling is HSE06's, less the 0.01 eV that the coupling takes from the gap in r²SCAN on this structure.", "The remaining notes are on the crystal's structure and ground state.", "The crystal lies 30 meV per atom above another structure of this formula, a measured one (COD 1010282) in space group I4/mmm."], "on_the_method": {"known_error": "In our tests on 27 semiconductors to which it gave under 1 eV, HSE06 missed the measured gap by 0.2 eV on average."}}, "run_times": {"this_property": ["HSE06 single point with band energies (9 atoms, 144 k-points, bands at 1 k-point): 34 s on 16 vCPUs (Intel Xeon).", "r²SCAN+SOC single point with band energies (9 atoms, 144 k-points, with a search for the band edges): 24 s on 16 vCPUs (AMD EPYC).", "Together these used 15 vCPU-minutes.", "Of these, the runs added for a study of the band edges with spin–orbit coupling used 6.4 vCPU-minutes."]}}